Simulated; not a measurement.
{"formula": "CaYb(CN2)Br2", "space_group": "Cm", "property": "refractive index and optical absorption", "method": {"name": "r²SCAN with spin–orbit coupling, by independent particles, with the shift that would give HSE06's gap without the coupling, and without excitons, local fields or phonons", "program": "dft", "known_error": "We have no test on compounds of ytterbium, and in our tests on 54 other crystals with direct gaps over 1.2 eV, it missed the refractive index measured below the gap by 3% on average."}, "notes": ["Each transition is smeared by 0.1 eV, which limits how well an onset is placed.", "HSE06 puts ytterbium's filled 4f levels too high, so a gap that starts from them is too narrow, and far too narrow with the coupling.", "The remaining notes are on the crystal's structure and ground state.", "r²SCAN binds trivalent Yb too weakly, by about 0.6 eV for each Yb atom beyond its usual error, and divalent YbCl₂ by 0.4, in our tests against measurement.", "r²SCAN puts ytterbium's filled 4f states too high, so the real gap may be much wider than r²SCAN's.", "With spin–orbit coupling a gap in r²SCAN is usually too narrow, so it needn't be nearer the real one than the gap without."], "caution": "Some of these results are doubtful; see the notes after them.", "structure": {"cell": {"a": 9.566, "b": 4.043, "c": 7.303, "beta": 97.69}, "sites": [["Ca", "2a", 0, 0, 0], ["Yb", "2a", 0.3706, 0, 0.5783], ["C", "2a", 0.6852, 0, 0.7886], ["N", "2a", 0.5671, 0, 0.8374], ["N", "2a", 0.8034, 0, 0.7393], ["Br", "2a", 0.0601, 0, 0.4415], ["Br", "2a", 0.3125, 0, 0.1415]], "relaxed_in": "r²SCAN", "starting_structure": "a calculated one from the Open Quantum Materials Database"}, "values": {"refractive_index_at_long_wavelengths": 1.96, "electronic_permittivity": 3.84, "refractive_index_at_589_nm": 2.08, "refractive_index_at_589_nm_by_polarisation": {"at 23° from c": 1.97, "along b": 2.01, "at 15° from a": 2.24}, "birefringence_at_long_wavelengths": 0.239, "birefringence_at_589_nm": 0.268, "abbe_number": null, "onset_of_direct_absorption_at_1_per_μm_eV": 2.67, "onset_above_band_gap_eV": 0.04, "onset_of_direct_absorption_at_10_per_μm_eV": 2.76, "direct_absorption_at_589_nm_per_μm": 0, "efficiency_of_an_ideal_solar_cell_0.5_μm_thick_by_direct_absorption_percent": 9.2}, "ground_state": {"method": "r²SCAN", "program": "dft", "energy_above_hull_meV_per_atom": 6, "magnetic_order": "none"}, "notes_on_the_results": {"notes": ["The shift to HSE06's gap, of 1.97 eV, is probably set by d or f levels. It would then be false for the other transitions, and this spectrum far from the real one.", "Every transition is moved up by 1.97 eV, which without the coupling would make the least direct gap 3.14 eV, as in HSE06. The coupling narrows r²SCAN's least direct gap by 0.47 eV, to 0.70 eV, which the shift makes 2.67 eV. It narrows r²SCAN's band gap by 0.45 eV, and the same change turns the 3.08 eV in HSE06 into 2.63 eV.", "Up to 10 eV, the mean ε₂, smoothed by 0.1 eV, has peaks of 2.6 at 2.9 eV, 1.1 at 4.2 eV and 6.2 at 9.6 eV.", "The mean index rises by 0.2250 from 656 to 486 nm, for an Abbe number of 4.8, which doesn't count, since the crystal absorbs at or near those wavelengths.", "Sunlight (AM1.5G) offers 4.8 mA/cm² above the band gap of 2.63 eV, of which a film 500 nm thick on a mirror, with no reflection at its front, absorbs 4.3. With only the radiative loss of a perfect absorber with that gap, a film's efficiency would be 9.2%. That is as uncertain as the absorption near the edge.", "Without the coupling, by the same functional and shift, absorption would reach 1 per μm at 3.14 eV, which is 0.06 eV above its band gap of 3.08 eV; the index at 589 nm would be 2.00; the Abbe number would be 13.4; a film's efficiency would be 3.1%.", "Local fields, which are strong in a molecule or a molecular ion, would lower the index most along its bonds, and can halve the birefringence. The shift exceeds the unshifted direct gap with the coupling, so the strength of the absorption near the edge is uncertain. r²SCAN misplaces the f levels of Yb, so the transitions from or to them are unreliable.", "HSE06's own gap with the coupling is 2.47 eV, where this spectrum takes 2.63."]}, "run_times": {"this_property": ["r²SCAN single point (7 atoms, 72 k-points): 14 s on 4 vCPUs (Intel Xeon).", "HSE06 single point with band energies (7 atoms, 108 k-points, bands at 6 k-points): 2.2 min on 16 vCPUs (Intel Xeon).", "r²SCAN+SOC single point with band energies (7 atoms, 72 k-points, with a search for the band edges over many further k-points): 16 s on 16 vCPUs (Intel Xeon).", "r²SCAN+SOC single point with independent-particle optics (7 atoms, 192 k-points, 5,184-point k-mesh for the optics, 76 empty bands): 15 min on 32 vCPUs (Intel Xeon).", "r²SCAN single point with independent-particle optics (7 atoms, 192 k-points, 5,184-point k-mesh for the optics, 69 bands): 1.8 min on 16 vCPUs (Intel Xeon).", "r²SCAN single point with independent-particle optics (7 atoms, 120 k-points, 60-point k-mesh for the optics, 69 bands, k·p interpolation between the k-points): 57 s on 4 vCPUs (Intel Xeon).", "Together these used 9.1 vCPU-hours."]}}